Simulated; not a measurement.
{"formula": "SbOSe", "space_group": "C2", "property": "refractive index and optical absorption", "method": {"name": "r²SCAN+rVV10 by independent particles, moved to HSE06's gap, without excitons, local fields, phonons or spin–orbit coupling", "program": "dft", "known_error": "In our tests on 54 crystals with direct gaps over 1.2 eV, it missed the refractive index measured below the gap by 3% on average, while Abbe numbers were about a quarter too high, and absorption near the edge was often only half the measured."}, "notes": ["Local fields would lower the index and the absorption most for light polarised perpendicular to its layers. In our tests on four layered semiconductors, that index less the one within the layers was 0.2 to 0.6 too high, so a large birefringence may be half the real one, and a small one many times too small or of the wrong sign. If p, d or f levels of Sb form a band edge, spin–orbit coupling mixes them, which can brighten a weak or forbidden transition, though not one that parity forbids, and can shrink the spread between polarisations.", "The onsets share the error of HSE06's gap. In our tests on 150 semiconductors to which it gave 1 to 4 eV, HSE06 missed the measured gap by 0.3 eV on average, and was up to about 1 eV too narrow in ionic ones.", "Coordinates of k are in the reciprocal axes of the conventional cell."], "caution": "Some of these results are doubtful; see the notes after them.", "structure": {"cell": {"a": 14.984, "b": 3.969, "c": 4.316, "beta": 98.02}, "sites": [["Sb", "4c", 0.1641, 0, 0.3285], ["O", "4c", 0.2494, 0.8895, 0.7155], ["Se", "4c", 0.07, 0.417, 0.6622]], "relaxed_in": "r²SCAN+rVV10", "starting_structure": "a calculated one from the Alexandria database"}, "values": {"refractive_index_at_long_wavelengths": 2.73, "electronic_permittivity": 7.46, "refractive_index_at_589_nm": 3.29, "refractive_index_at_589_nm_by_polarisation": {"at 32° from a": 2.97, "at 24° from c": 3.4, "along b": 3.48}, "birefringence_at_long_wavelengths": 0.174, "birefringence_at_589_nm": 0.509, "abbe_number": null, "onset_of_direct_absorption_at_1_per_μm_eV": 2.03, "onset_above_band_gap_eV": 0.55, "onset_of_direct_absorption_at_10_per_μm_eV": 2.33, "direct_absorption_at_589_nm_per_μm": 5.8, "efficiency_of_an_ideal_solar_cell_0.5_μm_thick_by_direct_absorption_percent": 14.8}, "ground_state": {"method": "r²SCAN+rVV10", "program": "dft", "energy_above_hull_meV_per_atom": 116, "magnetic_order": "none"}, "notes_on_the_results": {"notes": ["Every transition is moved up by 0.56 eV, which makes the least direct gap 2.03 eV, as in HSE06. The band gap in HSE06 is 1.48 eV, and without phonons nothing is absorbed between the two.", "The transition across r²SCAN+rVV10's least direct gap, at a point near k = (0.73, 0, 0.42), is weak: its Kane energy 2|p|²/m is 0.33 eV, as a mean over polarisations. The first transition at that point whose mean Kane energy is 1 eV or more lies 2.23 eV higher.", "Some polarisation reaches 1 per μm at 2.03 eV, and at 2.12 eV all of them do, a spread of 0.09 eV. The first polarisation lies at 19° from c and the last nearly perpendicular to the bc plane, 74° apart.", "Up to 9 eV, the mean ε₂, smoothed by 0.1 eV, has peaks of 3.1 at 2.7 eV and 12 at 4.8 eV.", "Light of 589 nm lies above the direct gap, so the index there is the real part of a complex one, which we haven't tested and which can change fast with the wavelength. The mean index rises by 0.0095 from 656 to 486 nm, for an Abbe number of 239.9, which doesn't count, since the crystal absorbs at or near those wavelengths.", "Sunlight (AM1.5G) offers 29.6 mA/cm² above the band gap of 1.48 eV, of which a film 500 nm thick on a mirror, with no reflection at its front, absorbs 13.8 by direct transitions. With only the radiative loss of a perfect absorber with that gap, a film's efficiency would be 14.8%. With so indirect a gap a real film also absorbs with a phonon's help, as silicon does, and could be far more efficient.", "Spin–orbit coupling, which is left out, narrows the least direct gap by 0.12 eV, and may move the onsets by as much.", "The remaining notes are on the crystal's structure and ground state.", "At its size, the gap in r²SCAN+rVV10 is typically 20 to 40% too narrow, by our tests, and can be under half the real one."]}, "run_times": {"this_property": ["HSE06 single point with band energies (6 atoms, 144 k-points, bands at 7 k-points): 26 s on 16 vCPUs (AMD EPYC).", "r²SCAN+rVV10 single point with independent-particle optics (6 atoms, 144 k-points, 62 bands, k·p interpolation between the k-points): 37 s on 4 vCPUs (Intel Xeon).", "r²SCAN+rVV10 single point with independent-particle optics (6 atoms, 144 k-points, 1 k-point for the optics, 10 empty bands): 29 s on 4 vCPUs (Intel Xeon).", "Together these used 11 vCPU-minutes."]}}